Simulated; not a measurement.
{"formula": "KCl", "space_group": "Fm-3m", "property": "the elastic constants, and the bulk, shear and Young's moduli", "method": {"name": "small strains, starting from the crystal as relaxed in BEEF-vdW", "program": "VASP 6.6.1", "run_in": "BEEF-vdW", "as_run": ["VASP strained the relaxed crystal, in BEEF-vdW."], "in_general": "The cell is strained slightly along each independent direction, its atoms are relaxed, and the elastic constants are read from the stresses, in the ground state's own method and magnetic order. The moduli are Hill's means for a dense polycrystal at 0 K. They say how a perfect crystal gives at first, and nothing of when it yields or breaks. Our DFT code, VASP or ABINIT gives the forces and stresses, and our own scripts fit the constants to them. Outside our DFT code they also relax the atoms, and they correct VASP's stress for its cutoff."}, "notes": ["VASP strained the relaxed crystal, in BEEF-vdW."], "structure": {"cell": {"a": 6.436}, "sites": [["K", "4a", 0, 0, 0], ["Cl", "4b", 0.5, 0.5, 0.5]], "relaxed_in": "BEEF-vdW", "starting_structure": "a measured one from the Crystallography Open Database"}, "values": {"bulk_modulus_in_GPa": 17, "shear_modulus_in_GPa": 10, "Young's_modulus_in_GPa": 24}, "notes_on_the_results": {"notes": ["Elastic constants in GPa (atoms relaxed under strains of about 1%): C₁₁ = 38.9, C₁₂ = 6.1, C₄₄ = 6.6.", "A polycrystal, by Hill's mean: bulk modulus 17.0 GPa, shear modulus 9.6 GPa, Young's modulus 24.3 GPa, Poisson's ratio 0.26."]}, "run_times": {"this_calculation": ["The learned potential PET-OMat, finite-difference Hessian to precondition DFT's relaxation, 2 runs (2 atoms): 1 s each on 4 vCPUs (AMD EPYC).", "VASP, BEEF-vdW relaxation in a fixed cell for the elastic constants, 2 runs (2 atoms, 7×7×7 k-mesh, 1 step): 27 to 29 s each on 16 vCPUs.", "Together these used 15 vCPU-minutes."]}}